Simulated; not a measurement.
{"formula": "Pd5Cu2In", "space_group": "I4/mmm", "property": "optical response and colour of a metal", "method": {"name": "r²SCAN", "program": "dft", "known_error": "In our tests on 21 metals, its reflectance near 633 nm missed the measured one by 4 percentage points in the median, but by 19 to 28 in copper, TiN and AuAl₂, and in an earlier test by 38 in VN."}, "notes": ["The spectrum is that of independent particles, without local fields or spin–orbit coupling. The free electrons' damping isn't calculated, but taken as 0.1 eV. The transitions between bands are smeared by 0.1 eV, and their lifetimes, which would smooth peaks and dips, are left out.", "A reflectance is a flat surface's at normal incidence, and the colour is that of its mirror reflection in daylight. They and ε are means over polarisations. The film is free-standing and has that mean ε, and the sunlight is AM1.5G. The sphere is far smaller than the wavelength, and a value for a range is a mean over photon energy.", "r²SCAN puts the filled d bands of Cu too high, so any transitions from them begin too low, in a true metal by some tenths of an eV.", "The lowest plasmon is taken as the first energy at which ε₁ rises through zero with an ε₂ under 2, or under 5 if that zero is sharp."], "values": {"unscreened_plasma_energy_of_free_electrons_eV": 4.58, "least_unscreened_plasma_energy_over_polarisations_eV": 4.42, "polarisation_of_plasmon_and_onset": "none, as they are those of the mean ε", "lowest_plasmon_eV": null, "interband_onset_eV": null, "reflectance_percent": {"450 nm": 57, "550 nm": 62, "633 nm": 64, "650 nm": 65}, "permittivity_at_633_nm": {"ε1": -9.5, "ε2": 18}, "interband_ε2": {"0.5 eV": 103, "0.75 eV": 65, "1 eV": 46, "1.25 eV": 29, "1.5 eV": 25, "2 eV": 17, "3 eV": 9.9, "5 eV": 5.5}, "plasmonic_quality_−ε1/ε2_at_633_nm": 0.53, "colour_CIELAB": {"L*": 83, "a*": 0, "b*": 4, "C*": 4}, "sunlight_absorbed_by_an_opaque_piece_percent": 33, "daylight_through_a_10_nm_film_percent": 26, "width_of_hyperbolic_range_eV": 0.0, "absorption_of_a_small_sphere_in_water_um2_per_um3": {"400 to 700 nm": 19, "700 to 1350 nm": 4.3}, "mean_interband_ε2_from_800_to_2500_nm": 50}, "structure": {"cell": {"a": 5.732, "c": 7.159}, "sites": [["Pd", "2a", 0, 0, 0], ["Pd", "8f", 0.25, 0.25, 0.25], ["Cu", "4c", 0, 0.5, 0], ["In", "2b", 0, 0, 0.5]], "relaxed_in": "r²SCAN", "starting_structure": "a calculated one from the Alexandria database"}, "ground_state": {"method": "r²SCAN", "program": "dft", "energy_above_hull_meV_per_atom": 59, "magnetic_order": "none"}, "notes_on_the_results": {"notes": ["The free electrons' plasma energy is 4.58 eV (4.4 across c and 4.9 along c). The mean ε₁ first rises through zero at 7.20 eV, but with an ε₂ of 3.1 that is too damped to count as a plasmon. With such a loss a zero counts only if its width is under a fifth of its energy, and this one's width is 7.14 eV. The mean ε has no plasmon up to 24 eV.", "The mean ε₂ of the transitions between bands is already over 1 at 0.3 eV, the lowest energy that is looked at, so no onset is given.", "At 633 nm, depending on the polarisation, it reflects 63% across c and 68% along c, a contrast of 5 points.", "The absorption of a small sphere of it in water has no strong, clear peak between 0.5 and 5 eV, but rises to 82 μm² per μm³ by 5 eV. The sphere's plasmon needs ε₁ near −3.5 and a small ε₂.", "From 7.12 eV to 7.26 eV, ε₁ is negative for one polarisation and positive for another. But to count as hyperbolic it has to be larger in size than ε₂ in both, and no such range is 0.05 eV wide. Within that stretch it comes nearest at 7.18 eV, where ε is −0.07 + 3.1i across c and 0.07 + 3.2i along c."]}, "run_times": {"this_property": ["r²SCAN single point with independent-particle optics (8 atoms, 8×8×8 k-mesh, 134 bands, k·p interpolation between the k-points): 94 s on 4 vCPUs (AMD EPYC)."]}}